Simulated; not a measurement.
{"formula": "W2NiB2", "space_group": "Immm", "property": "surface energy and work function", "of": {"face": "(0 1 1)", "terminations": ["Ni, with WB at 1.14 Å beneath it as cut", "WB, with WB at 1.55 Å beneath it as cut"]}, "method": {"name": "r²SCAN on a slab", "program": "dft", "known_error": "In our r²SCAN tests, work functions were 0.2 eV too low on average and up to 0.7 (37 faces of 16 crystals), and five elements' mean surface energies within 21% of measurement; compounds' are untested."}, "notes": ["The slab has no spin, so any moment that Ni would take up at the face is left out.", "The surface stress is rough: in our test on one face of a metal, it went from 0.8 to 1.9 N/m with the mesh and the thickness.", "The cut breaks 29.9 W–Ni (2.65 to 2.68 Å), 14.9 Ni–B (2.09 Å), 14.9 W–B (2.51 Å) and 14.9 W–W (2.86 Å) bonds per nm², for the two new faces together.", "The slab's two sides differ, so its energy and stress are their means, and any pair of numbers is in the order of the terminations.", "The slab is bare and stoichiometric. A learned potential (PET-OMat) chose its cut and starting positions, from which r²SCAN relaxed it, with its middle held. A reconstruction may have been missed, and no other thickness was tried.", "The values leave out spin–orbit coupling."], "values": {"mean_surface_energy_J_per_m2": 3.75, "work_function_eV": [4.71, 4.21], "mean_tensile_surface_stress_averaged_over_directions_N_per_m": 4.0, "outer_atoms_move_out_from_slab_middle_A": [{"Ni": -0.09}, {"W": -0.1, "B": -0.04}]}, "structure": {"cell": {"a": 3.19, "b": 4.543, "c": 7.061}, "sites": [["W", "4i", 0, 0, 0.2993], ["Ni", "2b", 0, 0.5, 0.5], ["B", "4g", 0, 0.296, 0]], "relaxed_in": "r²SCAN", "starting_structure": "a calculated one from the Materials Project", "slab": {"atoms": 20, "thickness_A": 15.3, "surface_cell": {"a": 3.19, "b": 4.49, "gamma": 69.2}}}, "ground_state": {"method": "r²SCAN", "program": "dft", "energy_above_hull_meV_per_atom": 0, "magnetic_order": "none"}, "notes_on_the_results": {"notes": ["Another cut of this face gives 3.64 J/m².", "The remaining notes are on the crystal's structure and ground state.", "Spin–orbit coupling takes the ground state's density of states at the Fermi level from 0.29 to 0.21 per eV per atom."]}, "run_times": {"this_property": ["The learned potential PET-OMat, first guess at the structure, which DFT may not use (5 atoms): 8 s on 4 vCPUs (AMD EPYC).", "The learned potential PET-OMat, screening and relaxations of candidate slabs, 3 runs (at most 112 atoms): from 26 s (1 face) to 2.0 min (12 faces) on 16 vCPUs, summing to 3.0 min.", "r²SCAN relaxation in a fixed cell, 4 runs (cell with vacuum): from 25 s (20 atoms, 96 k-points, 5 steps) to 46 s (40 atoms, 60 k-points, 6 steps) on 16 vCPUs (AMD EPYC), summing to 2.6 min.", "r²SCAN single point, 6 runs: from 8 s (5 atoms, 17×17×17 k-mesh) to 53 s (20 atoms, 289 k-points, cell with vacuum) on 16 vCPUs (AMD EPYC), summing to 3.1 min.", "r²SCAN single point, 2 runs (5 atoms): 48 s (3,876 k-points) and 66 s (4,030 k-points) on 4 vCPUs (AMD EPYC).", "Together these used 2.5 vCPU-hours.", "These runs were for 4 cuts of its faces together."]}}